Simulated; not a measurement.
{"material": "Sr₅Si₃ on O-terminated diamond(001)", "family": "contacts to diamond", "design": {"semiconductor": "diamond", "face": "(001)", "contact": "Sr5Si3", "termination": "O"}, "name": "Sr₅Si₃ on O-terminated diamond(001)", "semiconductor": "diamond", "semiconductor_face": "(001)", "contact": "Sr5Si3", "contact_structure": "relaxed from COD 8101453", "contact_space_group": "I4/mcm", "spin": "none, so any magnetic order is left out", "terminating_element": "O", "segregated_element": null, "method": "Periodic cells of alternating semiconductor and contact, each with two interfaces and its own orientation of the contact, which takes the strain. The learned potential PET-MAD chose each cell's endings and arrangement. Our DFT code then relaxed all but the semiconductor's middle in r²SCAN (PAW, 480 eV). A barrier joins r²SCAN's Fermi level to the bulk's HSE06 band edges through the electrostatic potential in that middle, with spin–orbit coupling in the valence edge. It and the interface energy are means of the cell's two interfaces. The interface energy is against the bulk semiconductor and the strained contact, whose strain energy is the learned potential's, at the chemical potentials given, which are in the middle of any range that is left free, and against the pure element for any added atoms. That with no reservoir has each cell at the potentials that favour it least, of those that the two crystals allow. A relaxation has settled once its forces are under 0.12 eV/Å and the next step promises under 0.03 eV, or once they are under 0.35 eV/Å and two steps have gained under 0.03 eV.", "check_against_measurements": {"summary": "This method failed its comparison with measurements on such contacts. Against published hole barriers of 38 contacts on bare or terminated diamond, it was 0.62 eV off (root mean square), and 0.31 eV too high on average. The difference between two contacts or terminations was 0.66 eV off, which ties with the 0.67 eV of predicting none. Compounds and interface energies are unchecked. That comparison came before terminated faces were made to keep their order, and a rerun of most of those cases was no better. The calculated gap is 5.30 eV, against a measured 5.47 (as quoted by Baumann and Nemanich, Journal of Applied Physics 83, 2072, 1998). So these values are this method's, and aren't known to be a real contact's.", "properties": {}}, "notes": ["with one cell, the barrier is that of the arrangement found, and another search could give a different one", "the interface energy includes the added atoms' binding, against their own gas or crystal, so it can be negative", "every interface is clean and at 0 K; the search lets the outer 3 to 4 Å of each crystal mix, which for a reactive metal can take up most or all of the contact, as that may be only 11 Å thick", "the search is short and can miss the lowest arrangement, and the barriers have no image lowering or band bending", "the k-mesh is shifted to leave out the zone's centre, so states at a band's very edge aren't sampled; a negative barrier means that the Fermi level lies in the band, and its size is rough", "VASP supplied the band edges' small steps from the k-mesh to the true extrema, and the spin–orbit shift", "each face has one terminating atom for each of its outer atoms, and the search favoured arrangements that keep that layer on it under the contact"], "electron_barrier_eV": 3.27, "hole_barrier_eV": 2.03, "hse06_band_gap_eV": 5.3, "interface_energy_J_per_m2": -4.31, "interface_energy_with_no_reservoir_J_per_m2": -4.05, "values_are": "means over the cells", "cells_without_a_result": 0, "barrier_standard_error_eV": 0.59, "barrier_standard_error_is": "from the difference between a cell's two interfaces", "chemical_potentials_against_the_elements_eV": {"C": 0.0, "Sr": -0.39, "Si": -0.65}, "cells": [{"contact_face": "(001)", "contact_strains_percent": [-6.7, -6.7], "area_angstrom2": 57.1, "formula": "C180O18Si8Sr18", "electron_barrier_eV": 3.27, "hole_barrier_eV": 2.03, "interface_energy_J_per_m2": -4.31, "rough_electron_barriers_at_the_semiconductors_upper_and_lower_faces_from_the_field_in_its_middle_eV": [2.68, 3.87], "k_mesh": [4, 4, 1], "largest_force_eV_per_angstrom": 0.161, "relaxation_settled": true, "thickest_mixed_layer_angstrom": 0.0, "contact_atoms": 26, "contact_atoms_over_3.6_angstrom_from_the_semiconductors": 18, "structure_from_the_learned_potential": {"lattice_angstrom": [[7.553, 0.0, 0.0], [0.0, 7.553, 0.0], [2.823, 2.944, 34.863]], "species": ["Si", "Si", "Sr", "Sr", "Sr", "Sr", "O", "O", "O", "O", "O", "O", "O", "O", "O", "C", "C", "C", "C", "C", "C", "C", "C", "C", "C", "C", "C", "C", "C", "C", "C", "C", "C", "C", "C", "C", "C", "C", "C", "C", "C", "C", "C", "C", "C", "C", "C", "C", "C", "C", "C", "C", "C", "C", "C", "C", "C", "C", "C", "C", "C", "C", "C", "C", "C", "C", "C", "C", "C", "C", "C", "C", "C", "C", "C", "C", "C", "C", "C", "C", "C", "C", "C", "C", "C", "C", "C", "C", "C", "C", "C", "C", "C", "C", "C", "C", "C", "C", "C", "C", "C", "C", "C", "C", "C", "C", "C", "C", "C", "C", "C", "C", "C", "C", "C", "C", "C", "C", "C", "C", "C", "C", "C", "C", "C", "C", "C", "C", "C", "C", "C", "C", "C", "C", "C", "C", "C", "C", "C", "C", "C", "C", "C", "C", "C", "C", "C", "C", "C", "C", "C", "C", "C", "C", "C", "C", "C", "C", "C", "C", "C", "C", "C", "C", "C", "C", "C", "C", "C", "C", "C", "C", "C", "C", "C", "C", "C", "C", "C", "C", "C", "C", "C", "C", "C", "C", "C", "C", "C", "C", "C", "C", "C", "C", "C", "O", "O", "O", "O", "O", "O", "O", "O", "O", "Sr", "Sr", "Sr", "Sr", "Si", "Si", "Sr", "Sr", "Sr", "Sr", "Si", "Si", "Si", "Sr", "Sr", "Si", "Sr", "Sr", "Sr", "Sr"], "cartesian_positions_angstrom": [[3.609, 0.503, -12.092], [7.41, 4.212, -12.045], [4.847, 5.907, -9.952], [1.252, 6.345, -9.918], [6.171, 1.606, -9.91], [2.316, 2.76, -9.744], [2.875, 4.973, -8.588], [7.384, 7.545, -8.501], [4.912, 0.081, -8.352], [2.384, 0.169, -8.3], [0.716, 2.433, -8.2], [0.472, 4.981, -8.221], [5.487, 4.94, -8.095], [6.117, 2.558, -7.81], [3.843, 2.518, -7.808], [3.079, 5.039, -7.215], [7.455, 2.499, -7.164], [7.069, 7.539, -7.178], [2.528, 0.052, -7.097], [0.014, 5.013, -7.099], [5.379, 7.556, -7.092], [4.745, 5.023, -6.993], [2.755, 2.532, -6.967], [5.051, 2.529, -6.96], [2.604, 6.305, -6.335], [7.469, 6.292, -6.3], [2.582, 3.794, -6.29], [7.482, 1.242, -6.274], [7.514, 3.767, -6.26], [2.527, 1.281, -6.238], [5.035, 6.3, -6.19], [5.064, 1.248, -6.173], [4.993, 3.782, -6.119], [1.258, 6.297, -5.43], [1.272, 3.789, -5.402], [1.235, 1.255, -5.386], [3.788, 6.335, -5.326], [6.292, 3.781, -5.311], [6.287, 6.267, -5.321], [3.798, 1.244, -5.304], [6.3, 1.271, -5.296], [3.779, 3.769, -5.259], [1.264, 5.04, -4.498], [1.254, 7.551, -4.49], [1.26, 2.524, -4.481], [6.299, 7.547, -4.435], [6.298, 5.037, -4.434], [3.768, 5.05, -4.428], [6.301, 2.518, -4.428], [3.77, 0.001, -4.429], [3.769, 2.514, -4.416], [0.0, 0.0, -3.561], [0.0, 2.518, -3.561], [0.0, 5.036, -3.561], [2.518, 0.0, -3.561], [2.518, 2.518, -3.561], [2.518, 5.036, -3.561], [5.036, 0.0, -3.561], [5.036, 2.518, -3.561], [5.036, 5.036, -3.561], [0.0, 1.259, -2.67], [0.0, 3.777, -2.67], [0.0, 6.294, -2.67], [2.518, 1.259, -2.67], [2.518, 3.777, -2.67], [2.518, 6.294, -2.67], [5.036, 1.259, -2.67], [5.036, 3.777, -2.67], [5.036, 6.294, -2.67], [1.259, 6.294, -1.78], [1.259, 1.259, -1.78], [1.259, 3.777, -1.78], [3.777, 6.294, -1.78], [3.777, 1.259, -1.78], [3.777, 3.777, -1.78], [6.294, 6.294, -1.78], [6.294, 1.259, -1.78], [6.294, 3.777, -1.78], [1.259, 7.553, -0.89], [1.259, 2.518, -0.89], [1.259, 5.036, -0.89], [3.777, 7.553, -0.89], [3.777, 2.518, -0.89], [3.777, 5.036, -0.89], [6.294, 7.553, -0.89], [6.294, 2.518, -0.89], [6.294, 5.036, -0.89], [2.518, 5.036, 0.0], [2.518, 0.0, 0.0], [2.518, 2.518, 0.0], [5.036, 5.036, 0.0], [5.036, 0.0, 0.0], [5.036, 2.518, 0.0], [7.553, 5.036, 0.0], [7.553, 0.0, 0.0], [7.553, 2.518, 0.0], [2.518, 6.294, 0.89], [2.518, 1.259, 0.89], [2.518, 3.777, 0.89], [5.036, 6.294, 0.89], [5.036, 1.259, 0.89], [5.036, 3.777, 0.89], [7.553, 6.294, 0.89], [7.553, 1.259, 0.89], [7.553, 3.777, 0.89], [3.777, 3.777, 1.78], [3.777, 6.294, 1.78], [3.777, 1.259, 1.78], [6.294, 3.777, 1.78], [6.294, 6.294, 1.78], [6.294, 1.259, 1.78], [1.259, 3.777, 1.78], [1.259, 6.294, 1.78], [1.259, 1.259, 1.78], [3.777, 5.036, 2.67], [3.777, 7.553, 2.67], [3.777, 2.518, 2.67], [6.294, 5.036, 2.67], [6.294, 7.553, 2.67], [6.294, 2.518, 2.67], [1.259, 5.036, 2.67], [1.259, 7.553, 2.67], [1.259, 2.518, 2.67], [5.036, 2.518, 3.561], [5.036, 5.036, 3.561], [5.036, 0.0, 3.561], [7.553, 2.518, 3.561], [7.553, 5.036, 3.561], [7.553, 0.0, 3.561], [2.518, 2.518, 3.561], [2.518, 5.036, 3.561], [2.518, 0.0, 3.561], [-0.002, 6.296, 4.45], [0.0, 1.259, 4.449], [5.036, 3.774, 4.449], [5.034, 6.298, 4.449], [2.518, 3.775, 4.45], [5.037, 1.258, 4.45], [7.553, 3.775, 4.451], [2.517, 1.258, 4.453], [2.516, 6.296, 4.453], [6.295, 1.258, 5.336], [6.29, 6.298, 5.335], [6.296, 3.772, 5.334], [1.26, 3.775, 5.341], [1.26, 6.296, 5.343], [3.774, 3.769, 5.34], [3.775, 6.299, 5.342], [3.777, 1.26, 5.341], [1.258, 1.261, 5.343], [6.293, 5.036, 6.209], [6.293, 2.513, 6.223], [1.258, 5.041, 6.226], [3.776, 5.029, 6.222], [6.293, 0.004, 6.225], [3.775, 2.511, 6.236], [1.257, 2.51, 6.238], [1.253, 0.004, 6.234], [3.775, 0.011, 6.238], [5.043, 5.03, 7.093], [7.544, 5.045, 7.095], [5.043, 2.518, 7.116], [2.518, 5.038, 7.115], [7.544, -0.001, 7.115], [7.544, 2.51, 7.115], [5.04, 0.009, 7.118], [2.513, 2.502, 7.132], [2.516, 0.008, 7.134], [7.548, 3.799, 7.963], [5.044, 6.276, 7.97], [5.057, 3.77, 7.993], [7.53, 6.309, 7.999], [2.536, 6.309, 8.006], [2.495, 3.76, 7.994], [7.53, 1.221, 8.019], [5.059, 1.293, 8.02], [2.51, 1.256, 8.066], [3.778, 3.785, 8.848], [1.253, 6.29, 8.864], [3.824, 6.305, 8.888], [6.334, 3.769, 8.886], [1.21, 3.77, 8.89], [6.254, 6.306, 8.899], [3.837, 1.264, 8.948], [1.2, 1.26, 8.967], [6.298, 1.25, 8.962], [3.781, 5.033, 9.682], [1.251, 5.04, 9.683], [6.294, 5.029, 9.689], [3.752, 2.559, 9.696], [1.258, 7.518, 9.724], [6.672, 2.521, 9.813], [0.832, 2.548, 9.828], [4.203, 7.546, 9.825], [5.902, 7.536, 9.838], [5.019, 4.964, 10.514], [2.531, 5.041, 10.516], [7.546, 5.074, 10.533], [3.572, 2.697, 10.885], [1.336, 7.385, 10.927], [6.25, 2.576, 11.093], [3.794, 7.482, 11.105], [1.234, 2.648, 11.118], [6.276, 7.433, 11.169], [4.64, 1.666, 12.569], [0.306, 1.113, 12.577], [1.138, 4.586, 12.61], [4.885, 5.94, 12.66], [6.473, 3.454, 14.728], [2.663, 7.156, 14.722], [5.058, 1.024, 16.372], [4.065, 4.793, 16.339], [0.28, 5.82, 16.339], [1.285, 2.022, 16.336], [1.863, 4.215, 18.76], [3.487, 2.593, 18.756], [7.26, 0.456, 18.774], [6.452, 3.431, 18.79], [2.669, 7.172, 18.758], [5.638, 6.386, 18.776], [0.291, 5.8, 21.207], [1.302, 2.012, 21.183], [4.052, 4.809, 21.2], [5.056, 1.029, 21.179]]}, "structure_relaxed_in_r2scan": {"lattice_angstrom": [[7.553, 0.0, 0.0], [0.0, 7.553, 0.0], [2.89, 2.874, 34.892]], "species": ["Si", "Si", "Sr", "Sr", "Sr", "Sr", "O", "O", "O", "O", "O", "O", "O", "O", "O", "C", "C", "C", "C", "C", "C", "C", "C", "C", "C", "C", "C", "C", "C", "C", "C", "C", "C", "C", "C", "C", "C", "C", "C", "C", "C", "C", "C", "C", "C", "C", "C", "C", "C", "C", "C", "C", "C", "C", "C", "C", "C", "C", "C", "C", "C", "C", "C", "C", "C", "C", "C", "C", "C", "C", "C", "C", "C", "C", "C", "C", "C", "C", "C", "C", "C", "C", "C", "C", "C", "C", "C", "C", "C", "C", "C", "C", "C", "C", "C", "C", "C", "C", "C", "C", "C", "C", "C", "C", "C", "C", "C", "C", "C", "C", "C", "C", "C", "C", "C", "C", "C", "C", "C", "C", "C", "C", "C", "C", "C", "C", "C", "C", "C", "C", "C", "C", "C", "C", "C", "C", "C", "C", "C", "C", "C", "C", "C", "C", "C", "C", "C", "C", "C", "C", "C", "C", "C", "C", "C", "C", "C", "C", "C", "C", "C", "C", "C", "C", "C", "C", "C", "C", "C", "C", "C", "C", "C", "C", "C", "C", "C", "C", "C", "C", "C", "C", "C", "C", "C", "C", "C", "C", "C", "C", "C", "C", "C", "C", "C", "O", "O", "O", "O", "O", "O", "O", "O", "O", "Sr", "Sr", "Sr", "Sr", "Si", "Si", "Sr", "Sr", "Sr", "Sr", "Si", "Si", "Si", "Sr", "Sr", "Si", "Sr", "Sr", "Sr", "Sr"], "cartesian_positions_angstrom": [[3.533, 0.566, -12.126], [7.315, 4.324, -12.114], [4.848, 5.943, -9.963], [1.27, 6.347, -9.905], [6.212, 1.636, -9.879], [2.334, 2.767, -9.637], [2.87, 4.993, -8.565], [7.378, 7.509, -8.498], [4.913, 0.09, -8.356], [2.382, 0.17, -8.297], [0.586, 2.428, -8.31], [0.474, 4.98, -8.222], [5.451, 4.93, -8.125], [6.091, 2.551, -7.784], [3.88, 2.5, -7.802], [3.072, 5.035, -7.197], [7.422, 2.496, -7.2], [7.08, 7.532, -7.176], [2.521, 0.055, -7.094], [0.029, 5.014, -7.097], [5.373, 7.558, -7.098], [4.745, 5.017, -7.006], [2.711, 2.53, -7.026], [5.016, 2.522, -6.955], [2.597, 6.303, -6.335], [7.473, 6.291, -6.298], [2.595, 3.786, -6.278], [7.484, 1.244, -6.294], [7.524, 3.76, -6.278], [2.543, 1.284, -6.24], [5.033, 6.297, -6.204], [5.06, 1.242, -6.168], [4.993, 3.783, -6.125], [1.257, 6.294, -5.428], [1.275, 3.785, -5.405], [1.238, 1.256, -5.397], [3.785, 6.342, -5.328], [6.293, 3.781, -5.324], [6.283, 6.258, -5.326], [3.791, 1.24, -5.308], [6.302, 1.272, -5.3], [3.777, 3.768, -5.262], [1.261, 5.039, -4.496], [1.258, 7.552, -4.495], [1.257, 2.52, -4.487], [6.3, 7.544, -4.442], [6.299, 5.03, -4.436], [3.77, 5.049, -4.434], [6.301, 2.522, -4.432], [3.771, 0.004, -4.43], [3.769, 2.51, -4.419], [0.0, 0.0, -3.561], [0.0, 2.518, -3.561], [0.0, 5.036, -3.561], [2.518, 0.0, -3.561], [2.518, 2.518, -3.561], [2.518, 5.036, -3.561], [5.036, 0.0, -3.561], [5.036, 2.518, -3.561], [5.036, 5.036, -3.561], [0.0, 1.259, -2.67], [0.0, 3.777, -2.67], [0.0, 6.294, -2.67], [2.518, 1.259, -2.67], [2.518, 3.777, -2.67], [2.518, 6.294, -2.67], [5.036, 1.259, -2.67], [5.036, 3.777, -2.67], [5.036, 6.294, -2.67], [1.259, 6.294, -1.78], [1.259, 1.259, -1.78], [1.259, 3.777, -1.78], [3.777, 6.294, -1.78], [3.777, 1.259, -1.78], [3.777, 3.777, -1.78], [6.294, 6.294, -1.78], [6.294, 1.259, -1.78], [6.294, 3.777, -1.78], [1.259, 7.553, -0.89], [1.259, 2.518, -0.89], [1.259, 5.036, -0.89], [3.777, 7.553, -0.89], [3.777, 2.518, -0.89], [3.777, 5.036, -0.89], [6.294, 7.553, -0.89], [6.294, 2.518, -0.89], [6.294, 5.036, -0.89], [2.518, 5.036, 0.0], [2.518, 0.0, 0.0], [2.518, 2.518, 0.0], [5.036, 5.036, 0.0], [5.036, 0.0, 0.0], [5.036, 2.518, 0.0], [7.553, 5.036, 0.0], [7.553, 0.0, 0.0], [7.553, 2.518, 0.0], [2.518, 6.294, 0.89], [2.518, 1.259, 0.89], [2.518, 3.777, 0.89], [5.036, 6.294, 0.89], [5.036, 1.259, 0.89], [5.036, 3.777, 0.89], [7.553, 6.294, 0.89], [7.553, 1.259, 0.89], [7.553, 3.777, 0.89], [3.777, 3.777, 1.78], [3.777, 6.294, 1.78], [3.777, 1.259, 1.78], [6.294, 3.777, 1.78], [6.294, 6.294, 1.78], [6.294, 1.259, 1.78], [1.259, 3.777, 1.78], [1.259, 6.294, 1.78], [1.259, 1.259, 1.78], [3.777, 5.036, 2.67], [3.777, 7.553, 2.67], [3.777, 2.518, 2.67], [6.294, 5.036, 2.67], [6.294, 7.553, 2.67], [6.294, 2.518, 2.67], [1.259, 5.036, 2.67], [1.259, 7.553, 2.67], [1.259, 2.518, 2.67], [5.036, 2.518, 3.561], [5.036, 5.036, 3.561], [5.036, 0.0, 3.561], [7.553, 2.518, 3.561], [7.553, 5.036, 3.561], [7.553, 0.0, 3.561], [2.518, 2.518, 3.561], [2.518, 5.036, 3.561], [2.518, 0.0, 3.561], [-0.0, 6.297, 4.449], [0.001, 1.258, 4.451], [5.036, 3.774, 4.45], [5.033, 6.297, 4.449], [2.517, 3.774, 4.452], [5.037, 1.259, 4.451], [7.554, 3.775, 4.449], [2.518, 1.259, 4.452], [2.522, 6.296, 4.451], [6.295, 1.26, 5.339], [6.291, 6.297, 5.334], [6.298, 3.776, 5.335], [1.259, 3.776, 5.344], [1.264, 6.299, 5.337], [3.774, 3.772, 5.341], [3.776, 6.299, 5.346], [3.777, 1.257, 5.343], [1.26, 1.255, 5.344], [6.295, 5.037, 6.214], [6.298, 2.516, 6.228], [1.26, 5.045, 6.224], [3.773, 5.03, 6.225], [6.294, 0.002, 6.227], [3.773, 2.511, 6.236], [1.259, 2.507, 6.238], [1.258, 0.001, 6.238], [3.779, 0.01, 6.246], [5.041, 5.028, 7.097], [7.548, 5.044, 7.101], [5.042, 2.519, 7.115], [2.515, 5.038, 7.12], [7.548, -0.002, 7.123], [7.551, 2.507, 7.124], [5.045, 0.01, 7.128], [2.515, 2.507, 7.141], [2.517, 0.01, 7.143], [7.544, 3.797, 7.973], [5.038, 6.272, 7.978], [5.054, 3.769, 7.996], [7.533, 6.303, 8.006], [2.538, 6.308, 8.014], [2.495, 3.767, 8.006], [7.536, 1.22, 8.03], [5.058, 1.296, 8.025], [2.522, 1.258, 8.072], [3.775, 3.783, 8.859], [1.257, 6.294, 8.874], [3.82, 6.3, 8.905], [6.326, 3.767, 8.897], [1.211, 3.774, 8.898], [6.255, 6.298, 8.909], [3.835, 1.261, 8.963], [1.214, 1.265, 8.972], [6.298, 1.248, 8.964], [3.782, 5.03, 9.703], [1.249, 5.042, 9.7], [6.294, 5.025, 9.705], [3.752, 2.558, 9.713], [1.259, 7.525, 9.738], [6.643, 2.515, 9.822], [0.846, 2.55, 9.833], [4.185, 7.542, 9.842], [5.923, 7.529, 9.848], [5.022, 4.964, 10.525], [2.515, 5.051, 10.536], [7.547, 5.071, 10.545], [3.56, 2.681, 10.901], [1.333, 7.414, 10.94], [6.222, 2.558, 11.082], [3.8, 7.475, 11.111], [1.21, 2.66, 11.118], [6.294, 7.426, 11.157], [4.587, 1.67, 12.643], [0.302, 1.127, 12.628], [1.14, 4.616, 12.68], [4.89, 5.894, 12.712], [6.446, 3.47, 14.753], [2.651, 7.171, 14.717], [5.04, 1.033, 16.457], [4.015, 4.798, 16.422], [0.236, 5.864, 16.414], [1.277, 2.06, 16.418], [1.823, 4.251, 18.782], [3.465, 2.61, 18.773], [7.241, 0.492, 18.779], [6.423, 3.461, 18.915], [2.635, 7.191, 18.91], [5.598, 6.401, 18.785], [0.205, 5.874, 21.281], [1.306, 2.081, 21.212], [3.992, 4.792, 21.27], [5.068, 1.012, 21.208]]}}], "notes_on_the_results": {"notes": ["the search could add or remove atoms at the chemical potentials given, as if from a reservoir, and the interface energy includes what that gained; had the two crystals been their only source, with pure elements left over, the same cells would give −4.05 J/m², or less if those elements reacted in turn"]}, "run_times": ["structure search with the learned potential PET-MAD (224 atoms): 1,131 s on 16 vCPUs (Intel Xeon).", "r²SCAN relaxation in our DFT code (224 atoms): 1,042 s on 16 vCPUs (Intel Xeon).", "r²SCAN single point in our DFT code (224 atoms): 1,111 s on 16 vCPUs (Intel Xeon)."]}